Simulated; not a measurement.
{"material": "Pt on diamond(001)", "family": "contacts to diamond", "design": {"semiconductor": "diamond", "face": "(001)", "contact": "Pt", "termination": null}, "name": "Pt on diamond(001)", "semiconductor": "diamond", "semiconductor_face": "(001)", "contact": "Pt", "contact_structure": "fcc", "contact_space_group": "Fm-3m", "spin": "none, so any magnetic order is left out", "terminating_element": null, "segregated_element": null, "method": "Periodic cells of alternating semiconductor and contact, each with two interfaces and its own orientation of the contact, which takes the strain. The learned potential PET-MAD chose each cell's endings and arrangement. Our DFT code then relaxed all but the semiconductor's middle in r²SCAN (PAW, 480 eV). A barrier joins r²SCAN's Fermi level to the bulk's HSE06 band edges through the electrostatic potential in that middle, with spin–orbit coupling in the valence edge. It and the interface energy are means of the cell's two interfaces. The interface energy is against the bulk semiconductor and the strained contact, whose strain energy is the learned potential's, at the chemical potentials given, which are in the middle of any range that is left free, and against the pure element for any added atoms. That with no reservoir has each cell at the potentials that favour it least, of those that the two crystals allow. A relaxation has settled once its forces are under 0.12 eV/Å and the next step promises under 0.03 eV, or once they are under 0.35 eV/Å and two steps have gained under 0.03 eV.", "check_against_measurements": {"summary": "This method failed its comparison with measurements on such contacts. Against published hole barriers of 38 contacts on bare or terminated diamond, it was 0.62 eV off (root mean square), and 0.31 eV too high on average. The difference between two contacts or terminations was 0.66 eV off, which ties with the 0.67 eV of predicting none. Compounds and interface energies are unchecked. That comparison came before terminated faces were made to keep their order, and a rerun of most of those cases was no better. The calculated gap is 5.30 eV, against a measured 5.47 (as quoted by Baumann and Nemanich, Journal of Applied Physics 83, 2072, 1998). So these values are this method's, and aren't known to be a real contact's.", "properties": {}}, "notes": ["every interface is clean and at 0 K; the search lets the outer 3 to 4 Å of each crystal mix, which for a reactive metal can take up most or all of the contact, as that may be only 11 Å thick", "the search is short and can miss the lowest arrangement, and the barriers have no image lowering or band bending", "the k-mesh is shifted to leave out the zone's centre, so states at a band's very edge aren't sampled; a negative barrier means that the Fermi level lies in the band, and its size is rough", "VASP supplied the band edges' small steps from the k-mesh to the true extrema, and the spin–orbit shift"], "electron_barrier_eV": 4.4, "hole_barrier_eV": 0.9, "hse06_band_gap_eV": 5.3, "interface_energy_J_per_m2": 3.42, "interface_energy_with_no_reservoir_J_per_m2": 3.42, "values_are": "means over the cells", "cells_without_a_result": 0, "barrier_standard_error_eV": 0.1, "barrier_standard_error_is": "from the 0.14 eV by which such a contact's cells usually scatter", "chemical_potentials_against_the_elements_eV": {"C": 0.0, "Pt": 0.0}, "cells": [{"contact_face": "(111)", "contact_strains_percent": [4.3, 3.3], "area_angstrom2": 50.7, "formula": "C176Pt49", "electron_barrier_eV": 4.44, "hole_barrier_eV": 0.86, "interface_energy_J_per_m2": 3.2, "k_mesh": [6, 4, 1], "largest_force_eV_per_angstrom": 0.194, "relaxation_settled": true, "thickest_mixed_layer_angstrom": 0.0, "contact_atoms": 49, "contact_atoms_over_3.6_angstrom_from_the_semiconductors": 35, "structure_from_the_learned_potential": {"lattice_angstrom": [[-5.035, 0.0, 0.0], [-2.518, -10.071, 0.0], [1.179, -2.538, 35.557]], "species": ["Pt", "Pt", "Pt", "Pt", "Pt", "Pt", "Pt", "Pt", "Pt", "Pt", "Pt", "Pt", "Pt", "Pt", "C", "C", "C", "C", "C", "C", "C", "C", "C", "C", "C", "C", "C", "C", "C", "C", "C", "C", "C", "C", "C", "C", "C", "C", "C", "C", "C", "C", "C", "C", "C", "C", "C", "C", "C", "C", "C", "C", "C", "C", "C", "C", "C", "C", "C", "C", "C", "C", "C", "C", "C", "C", "C", "C", "C", "C", "C", "C", "C", "C", "C", "C", "C", "C", "C", "C", "C", "C", "C", "C", "C", "C", "C", "C", "C", "C", "C", "C", "C", "C", "C", "C", "C", "C", "C", "C", "C", "C", "C", "C", "C", "C", "C", "C", "C", "C", "C", "C", "C", "C", "C", "C", "C", "C", "C", "C", "C", "C", "C", "C", "C", "C", "C", "C", "C", "C", "C", "C", "C", "C", "C", "C", "C", "C", "C", "C", "C", "C", "C", "C", "C", "C", "C", "C", "C", "C", "C", "C", "C", "C", "C", "C", "C", "C", "C", "C", "C", "C", "C", "C", "C", "C", "C", "C", "C", "C", "C", "C", "C", "C", "C", "C", "C", "C", "C", "C", "C", "C", "C", "C", "C", "C", "C", "C", "C", "C", "Pt", "Pt", "Pt", "Pt", "Pt", "Pt", "Pt", "Pt", "Pt", "Pt", "Pt", "Pt", "Pt", "Pt", "Pt", "Pt", "Pt", "Pt", "Pt", "Pt", "Pt", "Pt", "Pt", "Pt", "Pt", "Pt", "Pt", "Pt", "Pt", "Pt", "Pt", "Pt", "Pt", "Pt", "Pt"], "cartesian_positions_angstrom": [[-0.813, -2.513, -13.922], [-3.292, -9.745, -13.886], [-5.81, -5.352, -13.889], [-3.221, -6.795, -13.786], [-5.739, -8.301, -13.786], [-3.255, -1.076, -13.79], [-3.256, -3.951, -13.793], [-5.028, -6.633, -11.704], [-2.505, -8.466, -11.703], [-5.056, -1.134, -11.699], [-5.053, -3.896, -11.702], [-2.539, -2.515, -11.478], [-5.051, -9.724, -11.31], [-2.534, -5.373, -11.313], [-2.508, -1.226, -9.848], [-2.517, -3.802, -9.845], [-5.035, -1.703, -9.725], [-5.041, -3.338, -9.727], [-5.028, -6.799, -9.677], [-2.519, -8.296, -9.676], [-5.044, -8.397, -9.637], [-2.513, -6.699, -9.644], [-3.767, -3.746, -8.95], [-3.761, -1.29, -8.967], [-1.266, -1.296, -8.954], [-1.271, -3.752, -8.957], [-3.773, -8.721, -8.873], [-6.283, -6.398, -8.867], [-3.782, -6.397, -8.875], [-6.31, -8.709, -8.867], [-3.758, -10.061, -8.081], [-6.281, -5.05, -8.078], [-6.307, -10.051, -8.085], [-3.795, -5.065, -8.082], [-1.311, -2.529, -7.986], [-3.735, -2.513, -7.987], [-6.294, -7.558, -7.87], [-3.774, -7.558, -7.875], [-2.52, -5.038, -7.169], [-5.029, -10.064, -7.168], [-2.516, -10.063, -7.161], [-5.039, -2.521, -7.138], [-5.037, -5.04, -7.153], [-2.523, -2.515, -7.1], [-5.036, -7.557, -7.037], [-2.517, -7.552, -7.03], [-5.026, -3.782, -6.252], [-5.039, -1.249, -6.252], [-2.514, -3.787, -6.247], [-2.52, -1.247, -6.237], [-2.522, -6.274, -6.208], [-2.519, -8.828, -6.206], [-5.04, -8.828, -6.21], [-5.039, -6.284, -6.202], [-3.77, -3.784, -5.354], [-1.252, -3.788, -5.357], [-3.782, -1.252, -5.341], [-1.261, -1.252, -5.345], [-6.298, -6.281, -5.329], [-3.78, -8.834, -5.326], [-6.296, -8.839, -5.321], [-3.78, -6.281, -5.324], [-3.777, -2.525, -4.457], [-1.259, -2.521, -4.462], [-3.778, -7.557, -4.443], [-6.294, -7.558, -4.447], [-1.257, -5.038, -4.443], [-3.774, -10.075, -4.44], [-3.776, -0.008, -4.432], [-3.78, -5.03, -4.442], [-5.036, -10.071, -3.561], [-5.036, -7.553, -3.561], [-5.036, -5.036, -3.561], [-2.518, -10.071, -3.561], [-2.518, -7.553, -3.561], [-2.518, -5.036, -3.561], [-2.518, -2.518, -3.561], [-5.036, -2.518, -3.561], [-5.036, -8.812, -2.67], [-5.036, -6.294, -2.67], [-5.036, -3.777, -2.67], [-2.518, -8.812, -2.67], [-2.518, -6.294, -2.67], [-2.518, -3.777, -2.67], [-2.518, -1.259, -2.67], [-5.036, -1.259, -2.67], [-1.259, -1.259, -1.78], [-3.777, -8.812, -1.78], [-3.777, -6.294, -1.78], [-3.777, -1.259, -1.78], [-6.294, -8.812, -1.78], [-6.294, -6.294, -1.78], [-1.259, -3.777, -1.78], [-3.777, -3.777, -1.78], [-3.777, -10.071, -0.89], [-3.777, -7.553, -0.89], [-3.777, -5.036, -0.89], [-3.777, 0.0, -0.89], [-6.294, -7.553, -0.89], [-6.294, -5.036, -0.89], [-1.259, -2.518, -0.89], [-3.777, -2.518, -0.89], [-5.036, -2.518, 0.0], [-2.518, -10.071, 0.0], [-2.518, -7.553, 0.0], [-2.518, -2.518, 0.0], [-5.036, -10.071, 0.0], [-5.036, -7.553, 0.0], [-5.036, -5.036, 0.0], [-2.518, -5.036, 0.0], [-5.036, -1.259, 0.89], [-2.518, -8.812, 0.89], [-2.518, -6.294, 0.89], [-2.518, -1.259, 0.89], [-5.036, -8.812, 0.89], [-5.036, -6.294, 0.89], [-5.036, -3.777, 0.89], [-2.518, -3.777, 0.89], [-3.777, -3.777, 1.78], [-3.777, -1.259, 1.78], [-6.294, -8.812, 1.78], [-1.259, -3.777, 1.78], [-1.259, -1.259, 1.78], [-3.777, -8.812, 1.78], [-3.777, -6.294, 1.78], [-6.294, -6.294, 1.78], [-3.777, -2.518, 2.67], [-6.294, -10.071, 2.67], [-6.294, -7.553, 2.67], [-1.259, -2.518, 2.67], [-3.777, -10.071, 2.67], [-3.777, -7.553, 2.67], [-3.777, -5.036, 2.67], [-1.259, -5.036, 2.67], [-2.518, -5.036, 3.561], [-2.518, -2.518, 3.561], [-5.036, -10.071, 3.561], [-5.036, -5.036, 3.561], [-5.036, -2.518, 3.561], [-2.518, -10.071, 3.561], [-2.518, -7.553, 3.561], [-5.036, -7.553, 3.561], [-2.516, -8.799, 4.435], [-2.516, -1.27, 4.44], [-5.044, -1.274, 4.442], [-5.046, -8.798, 4.436], [-2.525, -3.773, 4.459], [-5.034, -6.3, 4.454], [-2.521, -6.299, 4.459], [-5.046, -3.774, 4.461], [-1.262, -1.275, 5.326], [-6.301, -8.799, 5.324], [-3.781, -8.802, 5.31], [-3.78, -1.27, 5.319], [-1.266, -3.763, 5.349], [-6.296, -6.303, 5.346], [-3.779, -6.29, 5.354], [-3.782, -3.772, 5.36], [-1.262, -0.004, 6.145], [-6.302, -10.069, 6.149], [-1.268, -5.032, 6.206], [-3.783, -5.035, 6.247], [-3.778, -7.551, 6.254], [-6.296, -7.558, 6.272], [-3.777, -2.512, 6.264], [-1.262, -2.516, 6.273], [-5.041, -10.066, 6.981], [-2.523, -10.066, 6.987], [-5.086, -5.034, 7.101], [-2.478, -5.032, 7.098], [-2.541, -7.566, 7.183], [-2.533, -2.498, 7.184], [-5.023, -7.565, 7.185], [-5.018, -2.5, 7.188], [-2.534, -1.155, 7.979], [-2.529, -8.905, 7.984], [-5.029, -8.908, 7.979], [-5.029, -1.153, 7.984], [-2.512, -6.258, 8.066], [-2.512, -3.806, 8.067], [-5.054, -3.809, 8.07], [-5.053, -6.259, 8.07], [-1.262, -0.845, 8.757], [-6.297, -9.213, 8.752], [-3.782, -9.317, 8.788], [-3.777, -0.738, 8.791], [-3.78, -4.214, 8.838], [-3.781, -5.85, 8.834], [-6.3, -6.329, 8.954], [-1.263, -3.745, 8.957], [-1.25, -2.176, 10.424], [-6.284, -7.892, 10.424], [-6.281, -5.038, 10.586], [-3.765, -6.421, 10.81], [-3.77, -3.658, 10.816], [-3.792, -9.156, 10.818], [-3.794, -0.924, 10.817], [-5.564, -6.478, 12.905], [-5.568, -3.608, 12.906], [-0.564, -0.763, 12.895], [-5.597, -9.324, 12.896], [-3.013, -2.206, 13.0], [-3.008, -7.882, 12.999], [-2.974, -5.045, 13.035], [-2.152, -6.497, 15.17], [-4.691, -5.045, 15.171], [-2.152, -3.596, 15.172], [-7.197, -9.382, 15.146], [-4.702, -7.937, 15.149], [-4.703, -2.154, 15.152], [-2.162, -0.711, 15.146], [-6.34, -7.931, 17.334], [-3.824, -6.498, 17.335], [-1.308, -5.049, 17.337], [-3.822, -0.728, 17.334], [-3.821, -9.369, 17.334], [-3.825, -3.599, 17.337], [-1.306, -2.166, 17.336], [-5.48, -9.386, 19.52], [-2.942, -7.942, 19.519], [-5.496, -6.499, 19.5], [-2.944, -2.158, 19.52], [-0.445, -0.715, 19.522], [-2.958, -5.05, 19.502], [-5.497, -3.6, 19.502]]}, "structure_relaxed_in_r2scan": {"lattice_angstrom": [[-5.035, 0.0, 0.0], [-2.518, -10.071, 0.0], [1.181, -2.514, 35.483]], "species": ["Pt", "Pt", "Pt", "Pt", "Pt", "Pt", "Pt", "Pt", "Pt", "Pt", "Pt", "Pt", "Pt", "Pt", "C", "C", "C", "C", "C", "C", "C", "C", "C", "C", "C", "C", "C", "C", "C", "C", "C", "C", "C", "C", "C", "C", "C", "C", "C", "C", "C", "C", "C", "C", "C", "C", "C", "C", "C", "C", "C", "C", "C", "C", "C", "C", "C", "C", "C", "C", "C", "C", "C", "C", "C", "C", "C", "C", "C", "C", "C", "C", "C", "C", "C", "C", "C", "C", "C", "C", "C", "C", "C", "C", "C", "C", "C", "C", "C", "C", "C", "C", "C", "C", "C", "C", "C", "C", "C", "C", "C", "C", "C", "C", "C", "C", "C", "C", "C", "C", "C", "C", "C", "C", "C", "C", "C", "C", "C", "C", "C", "C", "C", "C", "C", "C", "C", "C", "C", "C", "C", "C", "C", "C", "C", "C", "C", "C", "C", "C", "C", "C", "C", "C", "C", "C", "C", "C", "C", "C", "C", "C", "C", "C", "C", "C", "C", "C", "C", "C", "C", "C", "C", "C", "C", "C", "C", "C", "C", "C", "C", "C", "C", "C", "C", "C", "C", "C", "C", "C", "C", "C", "C", "C", "C", "C", "C", "C", "C", "C", "Pt", "Pt", "Pt", "Pt", "Pt", "Pt", "Pt", "Pt", "Pt", "Pt", "Pt", "Pt", "Pt", "Pt", "Pt", "Pt", "Pt", "Pt", "Pt", "Pt", "Pt", "Pt", "Pt", "Pt", "Pt", "Pt", "Pt", "Pt", "Pt", "Pt", "Pt", "Pt", "Pt", "Pt", "Pt"], "cartesian_positions_angstrom": [[-0.822, -2.526, -13.92], [-3.29, -9.756, -13.878], [-5.802, -5.368, -13.881], [-3.209, -6.809, -13.79], [-5.732, -8.31, -13.791], [-3.243, -1.084, -13.796], [-3.235, -3.966, -13.797], [-5.026, -6.678, -11.697], [-2.512, -8.438, -11.695], [-5.03, -1.148, -11.687], [-5.029, -3.897, -11.688], [-2.543, -2.519, -11.459], [-5.071, -9.726, -11.337], [-2.552, -5.386, -11.333], [-2.512, -1.21, -9.851], [-2.514, -3.826, -9.85], [-5.031, -1.699, -9.737], [-5.028, -3.349, -9.739], [-5.037, -6.815, -9.686], [-2.517, -8.299, -9.684], [-5.034, -8.42, -9.653], [-2.515, -6.695, -9.65], [-3.758, -3.755, -8.966], [-3.756, -1.289, -8.967], [-1.269, -1.289, -8.971], [-1.268, -3.751, -8.97], [-3.767, -8.716, -8.878], [-6.282, -6.397, -8.877], [-3.786, -6.395, -8.877], [-6.302, -8.719, -8.877], [-3.756, -10.053, -8.086], [-6.271, -5.06, -8.088], [-6.307, -10.055, -8.084], [-3.797, -5.059, -8.084], [-1.306, -2.519, -8.007], [-3.728, -2.522, -8.005], [-6.294, -7.557, -7.881], [-3.776, -7.555, -7.881], [-2.516, -5.045, -7.175], [-5.032, -10.065, -7.168], [-2.513, -10.07, -7.161], [-5.036, -2.521, -7.145], [-5.035, -5.042, -7.162], [-2.516, -2.517, -7.107], [-5.034, -7.555, -7.039], [-2.518, -7.551, -7.039], [-5.035, -3.784, -6.258], [-5.034, -1.259, -6.258], [-2.514, -3.79, -6.248], [-2.515, -1.25, -6.244], [-2.518, -6.279, -6.213], [-2.517, -8.828, -6.208], [-5.037, -8.826, -6.212], [-5.033, -6.28, -6.209], [-3.776, -3.784, -5.356], [-1.255, -3.787, -5.353], [-3.777, -1.255, -5.355], [-1.254, -1.255, -5.352], [-6.294, -6.279, -5.328], [-3.778, -8.832, -5.329], [-6.293, -8.832, -5.327], [-3.774, -6.28, -5.327], [-3.777, -2.52, -4.462], [-1.258, -2.522, -4.462], [-3.776, -7.557, -4.449], [-6.294, -7.556, -4.449], [-1.259, -5.033, -4.446], [-3.776, -10.078, -4.445], [-3.778, -0.008, -4.446], [-3.776, -5.032, -4.448], [-5.036, -10.071, -3.561], [-5.036, -7.553, -3.561], [-5.036, -5.036, -3.561], [-2.518, -10.071, -3.561], [-2.518, -7.553, -3.561], [-2.518, -5.036, -3.561], [-2.518, -2.518, -3.561], [-5.036, -2.518, -3.561], [-5.036, -8.812, -2.67], [-5.036, -6.294, -2.67], [-5.036, -3.777, -2.67], [-2.518, -8.812, -2.67], [-2.518, -6.294, -2.67], [-2.518, -3.777, -2.67], [-2.518, -1.259, -2.67], [-5.036, -1.259, -2.67], [-1.259, -1.259, -1.78], [-3.777, -8.812, -1.78], [-3.777, -6.294, -1.78], [-3.777, -1.259, -1.78], [-6.294, -8.812, -1.78], [-6.294, -6.294, -1.78], [-1.259, -3.777, -1.78], [-3.777, -3.777, -1.78], [-3.777, -10.071, -0.89], [-3.777, -7.553, -0.89], [-3.777, -5.036, -0.89], [-3.777, 0.0, -0.89], [-6.294, -7.553, -0.89], [-6.294, -5.036, -0.89], [-1.259, -2.518, -0.89], [-3.777, -2.518, -0.89], [-5.036, -2.518, 0.0], [-2.518, -10.071, 0.0], [-2.518, -7.553, 0.0], [-2.518, -2.518, 0.0], [-5.036, -10.071, 0.0], [-5.036, -7.553, 0.0], [-5.036, -5.036, 0.0], [-2.518, -5.036, 0.0], [-5.036, -1.259, 0.89], [-2.518, -8.812, 0.89], [-2.518, -6.294, 0.89], [-2.518, -1.259, 0.89], [-5.036, -8.812, 0.89], [-5.036, -6.294, 0.89], [-5.036, -3.777, 0.89], [-2.518, -3.777, 0.89], [-3.777, -3.777, 1.78], [-3.777, -1.259, 1.78], [-6.294, -8.812, 1.78], [-1.259, -3.777, 1.78], [-1.259, -1.259, 1.78], [-3.777, -8.812, 1.78], [-3.777, -6.294, 1.78], [-6.294, -6.294, 1.78], [-3.777, -2.518, 2.67], [-6.294, -10.071, 2.67], [-6.294, -7.553, 2.67], [-1.259, -2.518, 2.67], [-3.777, -10.071, 2.67], [-3.777, -7.553, 2.67], [-3.777, -5.036, 2.67], [-1.259, -5.036, 2.67], [-2.518, -5.036, 3.561], [-2.518, -2.518, 3.561], [-5.036, -10.071, 3.561], [-5.036, -5.036, 3.561], [-5.036, -2.518, 3.561], [-2.518, -10.071, 3.561], [-2.518, -7.553, 3.561], [-5.036, -7.553, 3.561], [-2.517, -8.797, 4.44], [-2.518, -1.275, 4.441], [-5.038, -1.274, 4.44], [-5.04, -8.797, 4.44], [-2.52, -3.771, 4.462], [-5.036, -6.3, 4.462], [-2.519, -6.3, 4.461], [-5.034, -3.771, 4.462], [-1.26, -1.274, 5.325], [-6.296, -8.798, 5.325], [-3.778, -8.799, 5.316], [-3.778, -1.274, 5.319], [-1.26, -3.767, 5.355], [-6.296, -6.309, 5.356], [-3.777, -6.299, 5.364], [-3.778, -3.771, 5.364], [-1.261, -0.001, 6.148], [-6.294, -10.071, 6.149], [-1.258, -5.038, 6.212], [-3.777, -5.035, 6.25], [-3.778, -7.56, 6.266], [-6.296, -7.563, 6.282], [-3.776, -2.513, 6.269], [-1.257, -2.512, 6.283], [-5.035, -10.072, 6.991], [-2.52, -10.07, 6.99], [-5.084, -5.037, 7.11], [-2.469, -5.036, 7.11], [-2.54, -7.571, 7.191], [-2.538, -2.502, 7.192], [-5.015, -7.572, 7.19], [-5.014, -2.5, 7.191], [-2.527, -1.165, 7.983], [-2.527, -8.907, 7.984], [-5.026, -8.908, 7.983], [-5.025, -1.164, 7.981], [-2.507, -6.267, 8.077], [-2.507, -3.806, 8.077], [-5.051, -3.804, 8.073], [-5.053, -6.268, 8.075], [-1.259, -0.864, 8.755], [-6.294, -9.207, 8.76], [-3.774, -9.331, 8.79], [-3.775, -0.742, 8.791], [-3.78, -4.211, 8.846], [-3.78, -5.86, 8.846], [-6.299, -6.341, 8.958], [-1.262, -3.731, 8.956], [-1.224, -2.171, 10.439], [-6.258, -7.899, 10.441], [-6.268, -5.035, 10.566], [-3.782, -6.41, 10.795], [-3.783, -3.662, 10.795], [-3.78, -9.192, 10.801], [-3.784, -0.879, 10.802], [-5.573, -6.474, 12.904], [-5.58, -3.594, 12.905], [-0.567, -0.75, 12.897], [-5.596, -9.319, 12.897], [-3.012, -2.191, 12.988], [-3.006, -7.874, 12.986], [-2.962, -5.033, 13.029], [-2.145, -6.498, 15.16], [-4.698, -5.038, 15.125], [-2.151, -3.578, 15.162], [-7.21, -9.378, 15.123], [-4.699, -7.923, 15.121], [-4.708, -2.15, 15.121], [-2.176, -0.694, 15.126], [-6.33, -7.931, 17.294], [-3.817, -6.48, 17.298], [-1.302, -5.038, 17.297], [-3.818, -0.723, 17.293], [-3.813, -9.353, 17.297], [-3.821, -3.597, 17.296], [-1.303, -2.145, 17.297], [-5.455, -9.381, 19.464], [-2.926, -7.925, 19.47], [-5.486, -6.497, 19.431], [-2.934, -2.152, 19.47], [-0.42, -0.697, 19.467], [-2.941, -5.038, 19.469], [-5.492, -3.578, 19.432]]}}, {"contact_face": "(100)", "contact_strains_percent": [1.0, 1.0], "area_angstrom2": 31.7, "formula": "C98Pt28", "electron_barrier_eV": 4.35, "hole_barrier_eV": 0.94, "interface_energy_J_per_m2": 3.64, "k_mesh": [6, 6, 1], "largest_force_eV_per_angstrom": 0.271, "relaxation_settled": true, "thickest_mixed_layer_angstrom": 0.0, "contact_atoms": 28, "contact_atoms_over_3.6_angstrom_from_the_semiconductors": 18, "structure_from_the_learned_potential": {"lattice_angstrom": [[2.518, 5.035, 0.0], [-5.035, 2.518, 0.0], [-0.002, -2.527, 31.997]], "species": ["Pt", "Pt", "Pt", "Pt", "Pt", "Pt", "Pt", "Pt", "C", "C", "C", "C", "C", "C", "C", "C", "C", "C", "C", "C", "C", "C", "C", "C", "C", "C", "C", "C", "C", "C", "C", "C", "C", "C", "C", "C", "C", "C", "C", "C", "C", "C", "C", "C", "C", "C", "C", "C", "C", "C", "C", "C", "C", "C", "C", "C", "C", "C", "C", "C", "C", "C", "C", "C", "C", "C", "C", "C", "C", "C", "C", "C", "C", "C", "C", "C", "C", "C", "C", "C", "C", "C", "C", "C", "C", "C", "C", "C", "C", "C", "C", "C", "C", "C", "C", "C", "C", "C", "C", "C", "C", "C", "C", "C", "C", "C", "Pt", "Pt", "Pt", "Pt", "Pt", "Pt", "Pt", "Pt", "Pt", "Pt", "Pt", "Pt", "Pt", "Pt", "Pt", "Pt", "Pt", "Pt", "Pt", "Pt"], "cartesian_positions_angstrom": [[-1.872, 5.572, -11.792], [0.615, 4.428, -11.66], [-3.156, 3.054, -11.558], [-0.634, 1.78, -11.441], [-3.683, 5.187, -9.857], [-1.179, 3.675, -9.582], [-1.321, 6.564, -9.416], [1.239, 5.413, -8.715], [-1.294, 5.044, -8.015], [-1.25, 2.361, -7.987], [-3.775, 4.533, -7.937], [-3.752, 2.895, -7.873], [-0.076, 5.058, -7.165], [0.004, 2.433, -7.138], [-2.528, 4.968, -7.148], [-4.984, 2.58, -7.102], [-2.484, 2.549, -7.101], [-2.527, 6.297, -6.294], [0.028, 3.764, -6.293], [-0.026, 6.299, -6.24], [-2.461, 3.772, -6.18], [-0.038, 1.25, -6.171], [1.268, 3.779, -5.384], [-1.266, 6.3, -5.349], [-1.23, 3.778, -5.331], [-1.283, 1.25, -5.322], [-3.769, 3.779, -5.322], [-1.253, 5.039, -4.451], [1.254, 5.026, -4.455], [-3.775, 5.044, -4.46], [-3.78, 2.519, -4.447], [-1.258, 2.516, -4.444], [0.0, 5.036, -3.561], [-2.518, 2.518, -3.561], [-2.518, 5.036, -3.561], [0.0, 0.0, -3.561], [0.0, 2.518, -3.561], [0.0, 6.294, -2.67], [-2.518, 3.777, -2.67], [-2.518, 6.294, -2.67], [0.0, 1.259, -2.67], [0.0, 3.777, -2.67], [1.259, 3.777, -1.78], [-1.259, 1.259, -1.78], [-1.259, 3.777, -1.78], [-1.259, 6.294, -1.78], [-3.777, 3.777, -1.78], [1.259, 5.036, -0.89], [-1.259, 2.518, -0.89], [-1.259, 5.036, -0.89], [-3.777, 2.518, -0.89], [1.259, 2.518, -0.89], [-2.518, 5.036, 0.0], [0.0, 0.0, 0.0], [0.0, 2.518, 0.0], [0.0, 5.036, 0.0], [-2.518, 2.518, 0.0], [-2.518, 6.294, 0.89], [0.0, 1.259, 0.89], [0.0, 3.777, 0.89], [-2.518, 1.259, 0.89], [-2.518, 3.777, 0.89], [-1.259, 3.777, 1.78], [-1.259, 6.294, 1.78], [-3.777, 3.777, 1.78], [1.259, 3.777, 1.78], [-1.259, 1.259, 1.78], [-1.259, 5.036, 2.67], [-3.777, 2.518, 2.67], [1.259, 2.518, 2.67], [1.259, 5.036, 2.67], [-1.259, 2.518, 2.67], [0.0, 2.518, 3.561], [0.0, 5.036, 3.561], [-2.518, 2.518, 3.561], [-2.518, 5.036, 3.561], [0.0, 0.0, 3.561], [0.001, 6.296, 4.444], [-0.014, 1.261, 4.459], [-2.526, 3.778, 4.449], [-2.515, 6.292, 4.447], [-0.001, 3.774, 4.453], [-1.253, 6.291, 5.328], [-1.266, 1.272, 5.355], [-3.782, 3.777, 5.346], [-1.273, 3.776, 5.338], [1.26, 3.772, 5.341], [1.256, 5.04, 6.205], [-1.284, 5.03, 6.217], [-3.758, 2.51, 6.224], [1.241, 2.516, 6.248], [-1.266, 2.537, 6.271], [-0.04, 5.03, 7.064], [-4.992, 2.516, 7.064], [-2.55, 5.044, 7.126], [-2.499, 2.516, 7.184], [-0.024, 2.521, 7.18], [0.043, 3.841, 7.994], [-2.489, 6.325, 7.981], [-0.003, 6.216, 8.024], [-0.015, 1.194, 8.032], [-2.607, 3.81, 8.054], [1.283, 4.152, 8.763], [-1.265, 0.757, 8.823], [-1.258, 6.149, 8.873], [-3.824, 3.788, 8.908], [-1.29, 4.163, 9.604], [1.184, 2.792, 10.308], [-3.698, 2.422, 10.473], [-1.171, 1.407, 10.75], [-0.644, 5.554, 12.325], [1.872, 4.314, 12.45], [-1.912, 3.17, 12.549], [0.637, 1.796, 12.683], [-1.258, 1.219, 14.52], [-3.747, 2.465, 14.518], [0.025, 3.777, 14.474], [-2.465, 5.04, 14.442], [1.92, 4.384, 16.449], [-0.598, 5.643, 16.438], [0.68, 1.893, 16.456], [-1.839, 3.152, 16.431], [-2.488, 5.031, 18.414], [0.057, 3.776, 18.444], [-3.772, 2.473, 18.367], [-1.225, 1.201, 18.368]]}, "structure_relaxed_in_r2scan": {"lattice_angstrom": [[2.518, 5.035, 0.0], [-5.035, 2.518, 0.0], [-0.002, -2.515, 31.732]], "species": ["Pt", "Pt", "Pt", "Pt", "Pt", "Pt", "Pt", "Pt", "C", "C", "C", "C", "C", "C", "C", "C", "C", "C", "C", "C", "C", "C", "C", "C", "C", "C", "C", "C", "C", "C", "C", "C", "C", "C", "C", "C", "C", "C", "C", "C", "C", "C", "C", "C", "C", "C", "C", "C", "C", "C", "C", "C", "C", "C", "C", "C", "C", "C", "C", "C", "C", "C", "C", "C", "C", "C", "C", "C", "C", "C", "C", "C", "C", "C", "C", "C", "C", "C", "C", "C", "C", "C", "C", "C", "C", "C", "C", "C", "C", "C", "C", "C", "C", "C", "C", "C", "C", "C", "C", "C", "C", "C", "C", "C", "C", "C", "Pt", "Pt", "Pt", "Pt", "Pt", "Pt", "Pt", "Pt", "Pt", "Pt", "Pt", "Pt", "Pt", "Pt", "Pt", "Pt", "Pt", "Pt", "Pt", "Pt"], "cartesian_positions_angstrom": [[-1.851, 5.558, -11.776], [0.518, 4.343, -11.734], [-3.082, 3.096, -11.632], [-0.629, 1.529, -11.166], [-3.662, 5.257, -9.85], [-1.174, 3.673, -9.563], [-1.293, 6.543, -9.427], [1.26, 5.433, -8.721], [-1.292, 5.048, -8.005], [-1.251, 2.367, -7.978], [-3.776, 4.549, -7.945], [-3.753, 2.886, -7.876], [-0.07, 5.058, -7.161], [0.005, 2.45, -7.134], [-2.53, 4.975, -7.149], [-4.975, 2.581, -7.094], [-2.486, 2.537, -7.094], [-2.535, 6.296, -6.293], [0.03, 3.772, -6.284], [-0.026, 6.296, -6.234], [-2.468, 3.77, -6.186], [-0.031, 1.259, -6.177], [1.267, 3.78, -5.373], [-1.274, 6.297, -5.354], [-1.235, 3.777, -5.335], [-1.275, 1.258, -5.326], [-3.77, 3.776, -5.317], [-1.252, 5.04, -4.454], [1.251, 5.032, -4.455], [-3.774, 5.039, -4.454], [-3.78, 2.518, -4.446], [-1.257, 2.518, -4.444], [0.0, 5.036, -3.561], [-2.518, 2.518, -3.561], [-2.518, 5.036, -3.561], [0.0, 0.0, -3.561], [0.0, 2.518, -3.561], [0.0, 6.294, -2.67], [-2.518, 3.777, -2.67], [-2.518, 6.294, -2.67], [0.0, 1.259, -2.67], [0.0, 3.777, -2.67], [1.259, 3.777, -1.78], [-1.259, 1.259, -1.78], [-1.259, 3.777, -1.78], [-1.259, 6.294, -1.78], [-3.777, 3.777, -1.78], [1.259, 5.036, -0.89], [-1.259, 2.518, -0.89], [-1.259, 5.036, -0.89], [-3.777, 2.518, -0.89], [1.259, 2.518, -0.89], [-2.518, 5.036, 0.0], [0.0, 0.0, 0.0], [0.0, 2.518, 0.0], [0.0, 5.036, 0.0], [-2.518, 2.518, 0.0], [-2.518, 6.294, 0.89], [0.0, 1.259, 0.89], [0.0, 3.777, 0.89], [-2.518, 1.259, 0.89], [-2.518, 3.777, 0.89], [-1.259, 3.777, 1.78], [-1.259, 6.294, 1.78], [-3.777, 3.777, 1.78], [1.259, 3.777, 1.78], [-1.259, 1.259, 1.78], [-1.259, 5.036, 2.67], [-3.777, 2.518, 2.67], [1.259, 2.518, 2.67], [1.259, 5.036, 2.67], [-1.259, 2.518, 2.67], [0.0, 2.518, 3.561], [0.0, 5.036, 3.561], [-2.518, 2.518, 3.561], [-2.518, 5.036, 3.561], [0.0, 0.0, 3.561], [-0.004, 6.295, 4.448], [0.002, 1.26, 4.453], [-2.515, 3.777, 4.45], [-2.519, 6.295, 4.445], [-0.01, 3.774, 4.452], [-1.26, 6.299, 5.333], [-1.258, 1.265, 5.34], [-3.768, 3.781, 5.341], [-1.269, 3.779, 5.351], [1.252, 3.772, 5.332], [1.26, 5.034, 6.2], [-1.286, 5.042, 6.219], [-3.755, 2.522, 6.227], [1.244, 2.518, 6.243], [-1.262, 2.521, 6.263], [-0.036, 5.031, 7.062], [-4.992, 2.517, 7.073], [-2.552, 5.042, 7.132], [-2.493, 2.511, 7.18], [-0.023, 2.529, 7.176], [0.058, 3.842, 7.987], [-2.486, 6.322, 7.985], [0.004, 6.221, 8.022], [-0.015, 1.208, 8.032], [-2.598, 3.799, 8.053], [1.281, 4.148, 8.767], [-1.254, 0.775, 8.834], [-1.251, 6.146, 8.868], [-3.819, 3.792, 8.897], [-1.263, 4.176, 9.611], [1.221, 2.769, 10.318], [-3.695, 2.416, 10.454], [-1.146, 1.483, 10.74], [-0.631, 5.305, 12.054], [1.952, 4.358, 12.523], [-2.003, 3.086, 12.625], [0.664, 1.786, 12.667], [-1.29, 1.173, 14.421], [-3.76, 2.376, 14.467], [0.001, 3.744, 14.376], [-2.493, 5.003, 14.412], [1.888, 4.339, 16.274], [-0.63, 5.598, 16.348], [0.635, 1.842, 16.382], [-1.882, 3.101, 16.24], [-2.516, 5.003, 18.247], [0.024, 3.744, 18.21], [-3.807, 2.432, 18.201], [-1.241, 1.116, 18.156]]}}], "run_times": ["structure search with the learned potential PET-MAD, 2 runs (126 to 225 atoms): 1,093 to 1,252 s each on 16 vCPUs (AMD EPYC).", "r²SCAN relaxation in our DFT code, 2 runs (126 to 225 atoms): 204 to 370 s each on 16 vCPUs (AMD EPYC, Intel Xeon).", "r²SCAN single point in our DFT code (225 atoms): 1,003 s on 16 vCPUs (AMD EPYC).", "r²SCAN single point in our DFT code (126 atoms): 142 s on 16 vCPUs (Intel Xeon)."]}